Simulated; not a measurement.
{"formula": "TiIr4Zn2Ge", "space_group": "P4/mmm", "property": "optical response and colour of a metal", "method": {"name": "r²SCAN", "program": "dft", "known_error": "In our tests on 21 metals, its reflectance near 633 nm missed the measured one by 4 percentage points in the median, but by 19 to 28 in copper, TiN and AuAl₂, and in an earlier test by 38 in VN."}, "notes": ["The spectrum is that of independent particles, without local fields or spin–orbit coupling. The free electrons' damping isn't calculated, but taken as 0.1 eV. The transitions between bands are smeared by 0.1 eV, and their lifetimes, which would smooth peaks and dips, are left out.", "A reflectance is a flat surface's at normal incidence, and the colour is that of its mirror reflection in daylight. They and ε are means over polarisations. The film is free-standing and has that mean ε, and the sunlight is AM1.5G. The sphere is far smaller than the wavelength, and a value for a range is a mean over photon energy. The dip is the lowest clear local minimum from 390 to 750 nm, and its place is only rough.", "The lowest plasmon is taken as the first energy at which ε₁ rises through zero with an ε₂ under 2, or under 5 if that zero is sharp. The strongest peak of energy loss can lie far higher. Over 8 eV ε₁ often grazes zero, so the plasmon can be many eV wide, and another zero could have counted. Its energy hasn't been tested against measurement."], "structure": {"cell": {"a": 4.233, "c": 6.192}, "sites": [["Ti", "1a", 0, 0, 0], ["Ir", "4i", 0, 0.5, 0.2571], ["Zn", "1b", 0, 0, 0.5], ["Zn", "1c", 0.5, 0.5, 0], ["Ge", "1d", 0.5, 0.5, 0.5]], "relaxed_in": "r²SCAN", "starting_structure": "a calculated one from the Open Quantum Materials Database"}, "values": {"unscreened_plasma_energy_of_free_electrons_eV": 3.46, "least_unscreened_plasma_energy_over_polarisations_eV": 2.86, "polarisation_of_plasmon_and_onset": "along c", "lowest_plasmon_eV": 20.22, "interband_onset_eV": null, "reflectance_percent": {"450 nm": 54, "550 nm": 50, "633 nm": 46, "650 nm": 46}, "permittivity_at_633_nm": {"ε1": 15, "ε2": 17}, "dip_in_reflectance": {"wavelength_nm": 400, "reflectance_percent": 49}, "interband_ε2": {"0.5 eV": 39, "0.75 eV": 28, "1 eV": 20, "1.25 eV": 17, "1.5 eV": 16, "2 eV": 17, "3 eV": 20, "5 eV": 10}, "colour_CIELAB": {"L*": 76, "a*": -2, "b*": -4, "C*": 5}, "sunlight_absorbed_by_an_opaque_piece_percent": 49, "daylight_through_a_10_nm_film_percent": 20, "width_of_hyperbolic_range_eV": 0.0, "absorption_of_a_small_sphere_in_water_um2_per_um3": {"400 to 700 nm": 8.1, "700 to 1350 nm": 5.2}, "mean_interband_ε2_from_800_to_2500_nm": 23}, "ground_state": {"method": "r²SCAN", "program": "dft", "energy_above_hull_meV_per_atom": 35, "magnetic_order": "none"}, "notes_on_the_results": {"notes": ["The free electrons' plasma energy is 3.46 eV (2.9 across c and 4.4 along c). The plasmon is given for light polarised along c, where the crystal conducts best. That polarisation's ε₁ first rises through zero at 1.22 eV, but with an ε₂ of 12 that is too damped to count as a plasmon. The lowest zero that is sharp, or has little loss, is the plasmon at 20.22 eV.", "Up to 8 eV, the mean ε₂ of the transitions between bands has a local peak of 28 at 2.6 eV. For light polarised along c, the ε₂ of the transitions between bands is already over 1 at 0.3 eV, the lowest energy that is looked at, so no onset is given. A clear window, in which it stays under 1 just above the plasmon, is looked for only where the plasmon lies under 5 eV.", "At 633 nm, depending on the polarisation, it reflects 48% across c and 41% along c, a contrast of 8 points by the unrounded values.", "Between 0.5 and 5 eV, a small sphere of it in water absorbs with its most prominent peak at 1.26 eV, where its cross-section for each volume is 6.0 μm² per μm³ and ε is 1.4 + 11i for the polarisation that absorbs most. By 5 eV that cross-section has risen further, to 48. The sphere's plasmon needs ε₁ near −3.5 and a small ε₂.", "From 0.58 eV to 1.22 eV, ε₁ is negative for one polarisation and positive for another, and that is the widest of several such stretches. But to count as hyperbolic it has to be larger in size than ε₂ in both, and no such range is 0.05 eV wide. Within that stretch it comes nearest at 1.04 eV, where ε is 10 + 22i across c and −7.4 + 16i along c."]}, "run_times": {"this_property": ["r²SCAN single point with independent-particle optics (8 atoms, 500 k-points, 121 bands, k·p interpolation between the k-points): 75 s on 4 vCPUs (AMD EPYC)."]}}